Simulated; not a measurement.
{"formula": "BaAc2Mn2O7", "space_group": "I4/mmm", "property": "optical response and colour of a metal", "method": {"name": "r²SCAN+U (U = 1.7 eV on Mn)", "program": "dft", "known_error": "In our tests on 21 metals, its reflectance near 633 nm missed the measured one by 4 percentage points in the median, but by 19 to 28 in copper, TiN and AuAl₂, and in an earlier test by 38 in VN."}, "notes": ["The spectrum is that of independent particles, without local fields or spin–orbit coupling. The free electrons' damping isn't calculated, but taken as 0.1 eV. The transitions between bands are smeared by 0.1 eV, and their lifetimes, which would smooth peaks and dips, are left out.", "A reflectance is a flat surface's at normal incidence, and the colour is that of its mirror reflection in daylight. They and ε are means over polarisations. The film is free-standing and has that mean ε, and the sunlight is AM1.5G. The sphere is far smaller than the wavelength, and a value for a range is a mean over photon energy. The dip is the lowest clear local minimum from 390 to 750 nm, and its place is only rough.", "These are the figures of the magnetic order that is given, and can change much with that order. The plasma energy and colour can be far off if the moments are false.", "The lowest plasmon is taken as the first energy at which ε₁ rises through zero with an ε₂ under 2, or under 5 if that zero is sharp. The strongest peak of energy loss can lie far higher. Over 8 eV ε₁ often grazes zero, so the plasmon can be many eV wide, and another zero could have counted. Its energy hasn't been tested against measurement.", "The remaining notes are on the crystal's structure and ground state.", "r²SCAN+U can choose the wrong magnetic order, or give one to a crystal that really has none."], "caution": "The crystal's structure or ground state is in some doubt; see the notes after the results.", "values": {"unscreened_plasma_energy_of_free_electrons_eV": 2.16, "least_unscreened_plasma_energy_over_polarisations_eV": 0.22, "polarisation_of_plasmon_and_onset": "across c", "lowest_plasmon_eV": 12.99, "interband_onset_eV": null, "reflectance_percent": {"450 nm": 9, "550 nm": 10, "633 nm": 12, "650 nm": 15}, "permittivity_at_633_nm": {"ε1": 1.3, "ε2": 2.0}, "dip_in_reflectance": {"wavelength_nm": 600, "reflectance_percent": 8}, "interband_ε2": {"0.5 eV": 2.8, "0.75 eV": 4.1, "1 eV": 2.8, "1.25 eV": 4.9, "1.5 eV": 7.2, "2 eV": 1.7, "3 eV": 1.0, "5 eV": 1.3}, "colour_CIELAB": {"L*": 37, "a*": 0, "b*": 2, "C*": 2}, "sunlight_absorbed_by_an_opaque_piece_percent": 76, "daylight_through_a_10_nm_film_percent": 83, "width_of_hyperbolic_range_eV": 0.55, "absorption_of_a_small_sphere_in_water_um2_per_um3": {"400 to 700 nm": 10, "700 to 1350 nm": 15}, "mean_interband_ε2_from_800_to_2500_nm": 4.7}, "structure": {"cell": {"a": 3.973, "c": 21.353}, "sites": [["Ba", "2a", 0, 0, 0], ["Mn", "4e", 0, 0, 0.406], ["Ac", "4e", 0, 0, 0.1801], ["O", "2b", 0, 0, 0.5], ["O", "4e", 0, 0, 0.2984], ["O", "8g", 0, 0.5, 0.1015]], "relaxed_in": "r²SCAN+U (U = 1.7 eV on Mn)", "starting_structure": "a guess, made by putting other elements into another crystal's structure, and relaxing or resizing it with learned potentials"}, "ground_state": {"method": "r²SCAN+U", "program": "dft", "energy_above_hull_meV_per_atom": 1, "magnetic_order": "ferromagnetic", "kind_of_order_is_decided_in_this_method": false}, "notes_on_the_results": {"notes": ["The free electrons' plasma energy is 2.16 eV (2.6 across c and 0.2 along c). The plasmon is given for light polarised across c, where the crystal conducts best. That polarisation's ε₁ first rises through zero at 1.13 eV, but with an ε₂ of 2.9 that is too damped to count as a plasmon. With such a loss a zero counts only if its width is under a fifth of its energy, and this one's width is 0.59 eV. The lowest zero that is sharp, or has little loss, is the plasmon at 12.99 eV. By axis, the lowest plasmons are: none under 8 eV (a zero at 1.13 eV is too damped) across c and 1.76 eV along c.", "Up to 8 eV, the mean ε₂ of the transitions between bands has local peaks of 4.2 at 0.8 eV and 10 at 1.4 eV. For light polarised across c, the ε₂ of the transitions between bands is already over 1 at 0.3 eV, the lowest energy that is looked at, so no onset is given. But it falls under 1 higher up. Counting only energies below 5 eV, it stays there longest from 2.06 eV, and that stretch ends at 4.96 eV. A clear window, in which it stays under 1 just above the plasmon, is looked for only where the plasmon lies under 5 eV.", "Between 0.5 and 5 eV, a small sphere of it in water absorbs with its most prominent peak at 1.66 eV, where its cross-section for each volume is 26 μm² per μm³ and ε is −2.7 + 3.4i for the polarisation that absorbs most. The sphere's plasmon needs ε₁ near −3.5 and a small ε₂.", "From 0.3 eV, the lowest energy that is looked at, to 0.85 eV the crystal is hyperbolic: ε₁ is negative for one polarisation and positive for another, and in both larger in size than ε₂. The loss matters least at 0.34 eV, where ε is −46 + 18i across c and 11 + 0.82i along c. Its upper end is set by the negative ε₁, and just beyond it ε is −3.8 + 3.8i across c.", "The remaining notes are on the crystal's structure and ground state.", "The magnetic order is undecided, since the lowest states are too close to rank with confidence.", "The Mn ions lie on a symmetry axis and, by a rough count from the net moment, may have their d level partly filled, and no run started from a Jahn–Teller distortion that alternates from ion to ion. So r²SCAN+U could have missed a gap that needs such a distortion, or an order of the orbitals or charges.", "The crystal comes out as a metal with its U, which suits insulators: a U favours moments, and an order of charges or orbitals that would open a gap can be missed."]}, "run_times": {"this_property": ["r²SCAN+U single point with independent-particle optics (12 atoms, 784 k-points, 92 empty bands, k·p interpolation between the k-points, spin-polarised): 61 min on 16 vCPUs (Intel Xeon)."]}}